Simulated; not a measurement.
{"material": "amorphous SiO₂/largely crystalline HfO₂ with an oxide layer of 50% Hg and 50% Sn", "family": "dipole layers between amorphous silica and largely crystalline hafnia", "design": {"dopant": "Hg", "codopant": "Sn", "share": 50}, "added_cations_1e14_per_cm2": {"Hg": 3.63, "Sn": 3.63}, "method": "Learned potentials made this structure. NEP89 quenched the two films, and PET-MAD relaxed them, and then, with every mass set to 25 u, melted the middle of the stack at 5000 K, held it at 3200 K for 4.5 ps, cooled it to 1400 K in 9 ps and then to 100 K, and relaxed it. r²SCAN at 500 eV (PAW, Γ point, dipole correction) then relaxed it for up to 12 steps, towards 0.12 eV/Å. Atoms tagged 0 stayed where the potentials put them, and those tagged 2 moved as one body. The undoped stacks' and crystalline oxides' values were calculated beforehand in the DFT code, with the same PAW files. A threshold shift is the vacuum step of a blank, which is the same stack with a layer of HfO₂, less this stack's.", "check_against_measurements": "This method missed its check: for six elements, differences between mean shifts were 0.32 V off, where 0.25 was allowed and predicting no change gives 0.44. That supports a large change's direction, and not its size. The other quantities are unchecked. No measured shift was compared for Hg. No measured shift was compared for Sn.", "limits": "There is no silicon channel, gate metal or fixed charge, and the layer was put at the interface by hand. The potentials have no explicit long-range electrostatics. PET-MAD's energies favour large dipoles more than r²SCAN's do, so it probably exaggerates differences between layers. The slab's free faces can set its gap. The melt's height is fixed by an assumed volume for each oxide, which the added thickness mostly repeats.", "note": "This is one small glass. Its step scatters from glass to glass by 0.6 to 1.2 V, depending on the layer, so only the mean of many is a prediction. A state's shares are as the DFT code divides it among the atoms, and another division would give other shares.", "zero_of_the_shifts": "The blank only adds HfO₂ to HfO₂, which should shift nothing, yet its vacuum step lies 0.26 ± 0.05 V from that of the stack with no layer, for an unknown cause. So the zero of these shifts is unsure by about that much, and those from the blank were mostly more negative than the measured ones.", "threshold_shift_of_all_cells_V": {"mean": -0.387, "standard_error": 0.074, "cells": 104, "mean_from_the_stack_with_no_layer": -0.126}, "r2SCAN": {"vacuum_step_hafnia_less_silica_eV": -1.026, "slab_gap_eV": 0.906, "highest_filled_state_shares": {"O": 0.96, "Si": 0.0, "Hf": 0.04, "Hg": 0.0, "Sn": 0.0}, "lowest_empty_state_shares": {"O": 0.49, "Si": 0.02, "Hf": 0.02, "Hg": 0.41, "Sn": 0.07}, "threshold_shift_V": -0.567, "largest_force_left_eV_per_angstrom": 0.442, "dopants": {"Hg": {"effective_coordination_number": 2.27, "oxygen_bond_angstrom": 2.101, "share_of_its_oxygens_on_Si": 0.5, "share_of_its_oxygens_on_Hf": 0.33}, "Sn": {"effective_coordination_number": 4.64, "oxygen_bond_angstrom": 2.028, "share_of_its_oxygens_on_Si": 0.24, "share_of_its_oxygens_on_Hf": 0.88}}, "Si_O_Si_bridges": 44, "oxygens_on_one_Si": 9, "O_O_bonds": 0}, "structure_from_the_learned_potentials": {"cell_angstrom": [10.5, 10.5, 29.0], "elements": "O O O Si O Si O Si O O O Si Si O Si O Si O O Si O O O Si Si O O O Si Si O Si O Si O Si O Si O Si O O Si O Si O O O O Si O O O O O O O O O O Si O Si O Si O O O O O Si O O O O O Hf O Hf Hf Hf Hf O O O O Hf O O Hf O O Hf O O Hf O O Hf O O O Hf O O O O Hf O Hf Hf O O O Hf O Hf O Hf O Hf O O Hf O O O O O O O O O O Hf Hf O Hf O Hf O O Hf O O Hg O O O Sn O O Hg Hg O Sn Hg O Sn O O Sn O O", "tags": "00010110010111000001011011011100011010101001101101001010110000110101000111112111221121212222221222112111212122122211121211122221211211212212211211111111111111111111", "positions_angstrom": [[5.747, 2.725, 7.555], [1.735, 3.892, 5.587], [0.318, 4.396, 7.733], [6.413, 2.943, 9.022], [6.294, 5.914, 7.416], [5.23, 4.067, 11.504], [1.545, 4.101, 10.216], [0.259, 4.372, 6.106], [9.318, 0.576, 5.325], [7.758, 5.992, 14.003], [5.131, 6.697, 5.32], [9.71, 7.119, 10.514], [0.815, 5.056, 9.121], [1.908, 3.16, 12.691], [8.843, 1.992, 5.985], [10.344, 5.91, 5.703], [7.461, 5.685, 8.518], [9.013, 8.357, 5.965], [1.593, 8.544, 7.689], [7.104, 8.324, 10.42], [6.5, 4.325, 5.364], [5.75, 8.864, 9.63], [9.043, 6.528, 11.901], [5.953, 2.95, 5.966], [1.76, 7.828, 9.165], [6.729, 7.653, 11.993], [3.918, 0.04, 8.552], [10.002, 5.685, 9.812], [1.706, 5.95, 13.971], [4.333, 8.953, 8.901], [9.634, 3.344, 5.495], [9.035, 6.769, 6.167], [1.346, 0.962, 8.358], [2.203, 4.399, 11.695], [7.478, 6.844, 18.616], [6.416, 5.857, 5.786], [0.623, 7.957, 10.33], [2.049, 9.017, 6.206], [7.073, 1.666, 9.742], [10.226, 0.905, 8.388], [7.013, 6.59, 9.782], [4.352, 7.884, 7.658], [3.193, 3.701, 6.315], [1.858, 6.256, 8.796], [7.505, 6.223, 12.401], [0.735, 9.336, 5.349], [3.107, 8.418, 9.827], [2.838, 9.31, 16.496], [9.304, 1.963, 7.554], [8.128, 2.079, 13.795], [8.743, 6.346, 7.74], [9.842, 10.011, 7.662], [1.519, 5.739, 12.356], [4.4, 3.028, 5.402], [8.702, 8.242, 9.963], [3.531, 5.275, 6.796], [5.276, 3.578, 9.956], [3.778, 4.783, 11.57], [7.236, 1.981, 5.65], [2.794, 10.474, 6.314], [9.833, 9.723, 6.061], [7.792, 6.409, 5.212], [8.107, 0.863, 10.739], [6.503, 5.008, 11.952], [3.943, 6.858, 6.422], [9.57, 0.894, 9.921], [7.516, 4.09, 8.834], [0.657, 4.837, 14.675], [2.828, 7.73, 5.609], [3.059, 2.506, 7.437], [2.815, 0.906, 7.667], [8.176, 0.844, 14.92], [3.673, 0.85, 18.487], [0.296, 5.085, 18.8], [9.242, 2.878, 19.978], [8.352, 9.421, 17.42], [0.52, 5.587, 23.358], [1.307, 7.455, 14.404], [2.04, 0.883, 16.956], [0.327, 9.588, 19.713], [2.271, 8.252, 22.253], [7.519, 5.588, 23.358], [8.541, 4.56, 16.843], [8.158, 1.642, 12.221], [7.521, 6.84, 21.774], [5.78, 8.159, 20.175], [9.269, 8.251, 22.256], [5.487, 8.916, 17.963], [7.518, 4.116, 21.97], [5.767, 3.0, 22.26], [0.519, 9.366, 21.97], [9.268, 4.44, 23.785], [7.521, 0.336, 23.364], [7.517, 1.59, 21.782], [5.075, 6.802, 16.635], [0.52, 0.335, 23.364], [5.774, 9.688, 23.786], [2.27, 4.438, 23.788], [0.609, 2.904, 19.054], [0.086, 2.012, 16.406], [7.522, 9.369, 21.967], [2.2, 2.892, 17.699], [7.527, 1.702, 19.661], [5.325, 0.205, 15.731], [5.764, 1.632, 23.736], [7.672, 1.658, 17.545], [2.268, 6.88, 23.726], [6.272, 1.824, 16.09], [5.769, 6.883, 23.728], [4.018, 5.588, 23.356], [0.893, 2.525, 14.337], [4.016, 4.115, 21.968], [9.267, 9.687, 23.788], [9.271, 1.63, 23.736], [2.125, 6.27, 18.752], [5.763, 2.852, 19.951], [5.311, 6.762, 18.584], [2.267, 1.628, 23.739], [1.098, 8.032, 16.324], [5.767, 4.442, 23.782], [4.253, 9.655, 19.567], [3.24, 5.576, 14.318], [3.633, 9.701, 12.265], [2.267, 2.998, 22.263], [0.519, 6.839, 21.773], [4.02, 6.84, 21.773], [2.272, 9.686, 23.783], [2.16, 6.364, 16.888], [9.272, 6.881, 23.73], [9.282, 8.263, 20.137], [2.248, 3.138, 20.147], [0.519, 1.588, 21.781], [2.256, 9.441, 20.235], [6.204, 0.126, 19.724], [9.267, 3.0, 22.262], [3.96, 2.948, 18.933], [4.016, 1.589, 21.781], [5.772, 8.252, 22.254], [3.534, 7.69, 19.024], [4.022, 0.335, 23.364], [4.024, 9.368, 21.97], [6.805, 2.792, 14.454], [7.565, 9.066, 19.24], [0.519, 4.115, 21.971], [9.819, 6.84, 16.269], [5.122, 8.253, 13.558], [0.458, 9.96, 16.379], [0.238, 0.863, 13.531], [0.77, 7.943, 18.459], [9.185, 6.06, 18.019], [7.435, 9.935, 11.046], [9.301, 3.216, 14.08], [4.033, 4.491, 15.8], [1.793, 10.314, 12.867], [8.861, 0.152, 19.721], [9.234, 0.505, 16.618], [4.509, 0.998, 12.259], [5.278, 2.776, 12.456], [4.747, 8.803, 16.111], [4.966, 3.098, 17.027], [2.478, 1.698, 15.219], [9.174, 5.123, 15.064], [0.718, 0.858, 18.705], [3.946, 5.113, 18.835]]}, "structure_after_r2SCAN": {"cell_angstrom": [10.5, 10.5, 29.0], "elements": "O O O Si O Si O Si O O O Si Si O Si O Si O O Si O O O Si Si O O O Si Si O Si O Si O Si O Si O Si O O Si O Si O O O O Si O O O O O O O O O O Si O Si O Si O O O O O Si O O O O O Hf O Hf Hf Hf Hf O O O O Hf O O Hf O O Hf O O Hf O O Hf O O O Hf O O O O Hf O Hf Hf O O O Hf O Hf O Hf O Hf O O Hf O O O O O O O O O O Hf Hf O Hf O Hf O O Hf O O Hg O O O Sn O O Hg Hg O Sn Hg O Sn O O Sn O O", "tags": "00010110010111000001011011011100011010101001101101001010110000110101000111112111221121212222221222112111212122122211121211122221211211212212211211111111111111111111", "positions_angstrom": [[5.747, 2.725, 7.555], [1.735, 3.892, 5.587], [0.318, 4.396, 7.733], [6.509, 2.846, 8.972], [6.294, 5.914, 7.416], [5.324, 4.077, 11.494], [1.689, 4.069, 9.976], [0.259, 4.372, 6.106], [9.318, 0.576, 5.325], [7.825, 6.049, 13.974], [5.131, 6.697, 5.32], [9.736, 7.16, 10.468], [0.844, 5.095, 9.054], [2.199, 3.398, 12.424], [8.843, 1.992, 5.985], [10.344, 5.91, 5.703], [7.461, 5.685, 8.518], [9.013, 8.357, 5.965], [1.593, 8.544, 7.689], [7.124, 8.337, 10.393], [6.5, 4.325, 5.364], [5.744, 8.863, 9.648], [9.068, 6.619, 11.876], [5.953, 2.95, 5.966], [1.77, 7.867, 9.156], [6.694, 7.668, 11.973], [3.918, 0.04, 8.552], [10.064, 5.704, 9.826], [1.861, 6.186, 13.476], [4.348, 8.966, 8.878], [9.634, 3.344, 5.495], [9.035, 6.769, 6.167], [1.346, 0.962, 8.358], [2.42, 4.536, 11.336], [7.702, 7.067, 17.739], [6.416, 5.857, 5.786], [0.625, 8.034, 10.298], [2.049, 9.017, 6.206], [7.214, 1.479, 9.413], [10.226, 0.905, 8.388], [7.007, 6.585, 9.785], [4.352, 7.884, 7.658], [3.193, 3.701, 6.315], [1.881, 6.305, 8.785], [7.543, 6.275, 12.389], [0.735, 9.336, 5.349], [3.139, 8.415, 9.854], [3.142, 9.516, 15.759], [9.304, 1.963, 7.554], [8.428, 2.354, 13.372], [8.743, 6.346, 7.74], [9.842, 10.011, 7.662], [1.685, 5.905, 11.879], [4.4, 3.028, 5.402], [8.699, 8.24, 9.889], [3.531, 5.275, 6.796], [5.466, 3.224, 10.136], [3.993, 4.981, 11.196], [7.236, 1.981, 5.65], [2.794, 10.474, 6.314], [9.833, 9.723, 6.061], [7.792, 6.409, 5.212], [8.16, 0.836, 10.58], [6.575, 5.031, 11.926], [3.943, 6.858, 6.422], [9.673, 0.84, 9.921], [7.516, 4.09, 8.834], [0.953, 5.073, 14.291], [2.828, 7.73, 5.609], [3.059, 2.506, 7.437], [2.815, 0.906, 7.667], [8.44, 1.074, 14.415], [4.126, 1.04, 17.672], [0.801, 5.364, 18.261], [9.638, 2.917, 19.189], [8.566, 9.61, 16.608], [0.899, 5.505, 22.541], [1.48, 7.718, 13.775], [2.448, 1.028, 16.378], [0.743, 9.846, 19.035], [2.65, 8.17, 21.436], [7.898, 5.506, 22.541], [9.16, 4.767, 16.714], [8.184, 1.892, 11.848], [7.899, 6.758, 20.957], [6.125, 8.246, 19.373], [9.648, 8.169, 21.439], [5.852, 9.173, 17.238], [7.896, 4.034, 21.153], [6.145, 2.918, 21.443], [0.897, 9.284, 21.153], [9.647, 4.358, 22.968], [7.9, 0.254, 22.547], [7.896, 1.508, 20.965], [5.362, 7.15, 15.692], [0.898, 0.253, 22.547], [6.153, 9.606, 22.968], [2.648, 4.356, 22.971], [0.881, 3.177, 18.138], [0.312, 2.351, 16.005], [7.901, 9.287, 21.15], [2.606, 3.106, 16.856], [7.867, 1.844, 18.932], [5.604, 0.28, 14.712], [6.143, 1.55, 22.92], [7.914, 1.837, 16.874], [2.646, 6.798, 22.909], [6.526, 1.899, 15.438], [6.148, 6.801, 22.911], [4.397, 5.506, 22.539], [1.109, 2.784, 13.96], [4.395, 4.033, 21.151], [9.646, 9.605, 22.971], [9.65, 1.548, 22.92], [2.562, 6.469, 18.021], [6.122, 2.94, 19.156], [5.666, 6.994, 17.746], [2.645, 1.546, 22.922], [1.338, 8.267, 15.744], [6.145, 4.36, 22.965], [4.629, 9.87, 18.936], [3.506, 6.005, 13.681], [3.628, 9.726, 12.409], [2.646, 2.916, 21.446], [0.898, 6.757, 20.956], [4.398, 6.758, 20.956], [2.65, 9.604, 22.966], [2.49, 6.632, 16.15], [9.65, 6.799, 22.913], [9.633, 8.134, 19.164], [2.579, 3.212, 19.299], [0.898, 1.506, 20.964], [2.662, 9.822, 19.468], [6.58, 0.247, 19.026], [9.646, 2.918, 21.445], [4.29, 3.16, 18.192], [4.395, 1.507, 20.964], [6.151, 8.17, 21.437], [3.906, 7.934, 18.298], [4.4, 0.253, 22.546], [4.403, 9.286, 21.153], [7.116, 3.08, 14.038], [7.86, 9.195, 18.438], [0.898, 4.033, 21.154], [10.118, 7.096, 15.84], [4.411, 7.721, 12.42], [0.761, 10.226, 15.724], [0.252, 1.247, 13.062], [1.242, 8.211, 17.819], [9.642, 6.496, 17.761], [7.488, 9.945, 11.026], [9.565, 3.516, 13.66], [4.39, 4.71, 15.021], [1.663, 10.39, 12.657], [9.258, 0.192, 18.912], [9.541, 0.724, 16.07], [4.446, 1.127, 12.514], [4.998, 3.035, 12.685], [5.042, 9.079, 15.466], [5.262, 3.275, 16.224], [2.675, 1.687, 14.534], [9.442, 5.334, 14.856], [1.135, 1.061, 18.016], [4.364, 5.33, 17.988]]}, "run_times": ["melt and quench of 2 cells with the learned potential PET-MAD, 64 runs (164 atoms): 2,399 to 5,592 s each on 4 vCPUs (AMD EPYC, Intel Xeon).", "r²SCAN relaxation, 123 runs (164 atoms): 128 to 1,615 s each on 16 vCPUs (AMD EPYC, Intel Xeon).", "HSE06 single point, 4 runs (164 atoms): 412 to 1,012 s each on 16 vCPUs (AMD EPYC, Intel Xeon)."]}